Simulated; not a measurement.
{"material": "amorphous Hf₁O₁.₂₂N₀.₅₂ on monolayer MoS₂", "family": "amorphous insulators on monolayer channels", "design": {"channel": "MoS2", "host": "Hf", "guest": null, "share": 0.3, "nitrogen": 0.3}, "what": "one periodic stack of amorphous Hf₁O₁.₂₂N₀.₅₂ and monolayer MoS₂, with two interfaces", "formula": "Hf41Mo12H8N22O53S24", "method": "A stack is periodic, with one perfect trigonal prismatic sheet of 12 formula units between the two faces of a film of the insulator. The film was melted and quenched alone by the learned potential PET-MAD, with every mass set to 25 u, and four hydrogens on each face, which extra anions balance (two H₂O in an oxide). Restraints kept it within 21 Å, the anions apart, and each hydrogen on an anion near its face. That potential, with D3's dispersion, laid the sheet on the film and set the stack's height. Then r²SCAN+rVV10 relaxed its atoms for up to about eight steps at Γ, and r²SCAN at one other k-point lined up the sheet and the film's middle by the potentials at their atoms. The insulator's edges are medians over 6 cells of the glass alone, which PET-MAD quenched and r²SCAN relaxed. They are from PBE0 with 1/ε∞ of exact exchange, in one snapshot of PET-MAD's zero-point and 300 K vibrations. The sheet is cut from the 2H crystal, as r²SCAN+rVV10 relaxes that. Its edges are the free sheet's in HSE06, each moved as spin–orbit coupling moves r²SCAN's. The code is our DFT code, but for the crystal, the spin–orbit shifts and the glass's ε∞, which are VASP's.", "check_against_measurements": {"summary": "This method failed its check, against 20 barriers for holes by photoemission on MoS₂ and WS₂ of one or more layers. A change of insulator was 1.31 eV off (root mean square), where 0.5 was allowed and predicting no change gives 1.28. The values were 1.0 eV off, and the worst, one each of TiO₂ and ZnO, 2.5 eV. Three changes of channel on silica were 0.95 eV off, against 0.57. Six conduction edges by internal photoemission were from 0.4 eV too low to 1.4 eV too high. These figures are from before hydrogen was tethered to the anions in the melt. The channel's gap, which the barrier for electrons subtracts, is unchecked, as are the density, the permittivity and the bonds.", "properties": {}}, "caveats": ["The barriers rest on the dipoles of the film's faces, which the potential and the assumed amount of hydrogen set, and the standard errors leave that out. The potential feels no long-range field, and nothing keeps a film unpolarised. So a stack's barriers are for the film's middle, between faces whose own can differ by 2 eV. An insulator that is grown on a sheet may meet it quite differently, and its screening of the sheet's gap isn't included.", "A stack has a gap if r²SCAN gives it over 0.3 eV at its one k-point. The others are averaged in, and the mean is unsound if they are the majority.", "By our own rule, a cell is partly crystallised if its cations' strongest Bragg peak is over half a perfect crystal's. Glassy ones have 0.15 to 0.4 of it, and some lie between.", "The hybrid's gaps of these glasses can miss those of real films by about 2 eV either way. Silica's is 9.9 eV against a measured 8.9 (Afanas'ev and Stesmans, 2000).", "The quick quench leaves defects in some films, such as molecules of water, or silicon with under four anions."], "against_photoemission": "This very pair wasn't compared. In the check's HfO₂ on multilayer MoS₂, the barrier for holes is 0.19 eV above the median of 2 series of measurements (whose values span 0.2 eV). Nitrogen moves the valence edge, and this design may miss by another amount.", "this_stack": {"electron_barrier_ev": 1.727, "hole_barrier_ev": 0.491, "r2scan_gap_at_one_k_point_ev": 1.621}, "mean_of_all_stacks": {"electron_barrier_ev": 1.967, "hole_barrier_ev": 0.253, "percent_with_a_gap": 100.0}, "partly_crystallised": false, "strongest_bragg_peak_of_the_cations": 0.235, "closest_pair_across_without_hydrogen": {"atoms": "S–O", "angstrom": 3.01}, "hydrogens_on_no_anion": 0, "oxygens_with_two_or_more_hydrogens": 1, "quench_ps": 13.8, "structure_from_learned_potential": {"lattice_angstrom": [[11.0, 0.0, 0.0], [-5.5, 9.526, 0.0], [0.0, 0.0, 23.971]], "sites_fractional": [["Mo", 0.1861, 0.6955, 0.0614], ["S", 0.8537, 0.3635, 0.9962], ["S", 0.8529, 0.3635, 0.1259], ["Mo", 0.3526, 0.0293, 0.0613], ["S", 0.0203, 0.6968, 0.9967], ["S", 0.0197, 0.6946, 0.1266], ["Mo", 0.1861, 0.1967, 0.0615], ["S", 0.8557, 0.8634, 0.9992], ["S", 0.8536, 0.8636, 0.1262], ["Mo", 0.3521, 0.5295, 0.0613], ["S", 0.0194, 0.1957, 0.9968], ["S", 0.0207, 0.1981, 0.1266], ["Mo", 0.5194, 0.8626, 0.0615], ["S", 0.1866, 0.5301, 0.9965], ["S", 0.1861, 0.5296, 0.1262], ["Mo", 0.5189, 0.3639, 0.0605], ["S", 0.1859, 0.0295, 0.9969], ["S", 0.1876, 0.0312, 0.1268], ["Mo", 0.6856, 0.6958, 0.0617], ["S", 0.3511, 0.363, 0.9959], ["S", 0.3527, 0.3635, 0.126], ["Mo", 0.8539, 0.0313, 0.0622], ["S", 0.5197, 0.6965, 0.9969], ["S", 0.5187, 0.696, 0.1265], ["Mo", 0.6867, 0.1974, 0.0609], ["S", 0.3529, 0.8623, 0.9965], ["S", 0.3525, 0.8627, 0.1263], ["Mo", 0.8534, 0.5298, 0.061], ["S", 0.5191, 0.1961, 0.996], ["S", 0.5194, 0.1985, 0.1252], ["Mo", 0.0219, 0.8627, 0.0624], ["S", 0.6869, 0.5311, 0.9961], ["S", 0.6865, 0.5301, 0.1255], ["Mo", 0.02, 0.3633, 0.0613], ["S", 0.6872, 0.0294, 0.9968], ["S", 0.6858, 0.0314, 0.126], ["N", 0.243, 0.8613, 0.56], ["Hf", 0.9913, 0.9596, 0.7945], ["Hf", 0.6192, 0.7424, 0.3867], ["O", 0.3068, 0.9735, 0.4464], ["O", 0.389, 0.9337, 0.7689], ["O", 0.9771, 0.6012, 0.5487], ["N", 0.0836, 0.8535, 0.653], ["N", 0.5709, 0.4998, 0.5607], ["O", 0.7469, 0.8569, 0.8905], ["O", 0.4254, 0.4074, 0.6689], ["Hf", 0.1992, 0.0217, 0.5981], ["O", 0.692, 0.7148, 0.7803], ["Hf", 0.9994, 0.1961, 0.6049], ["O", 0.7077, 0.7685, 0.4624], ["O", 0.6073, 0.4028, 0.2426], ["Hf", 0.7806, 0.5226, 0.5911], ["Hf", 0.4592, 0.9839, 0.3982], ["O", 0.1241, 0.8037, 0.3501], ["N", 0.5602, 0.8134, 0.6424], ["Hf", 0.2773, 0.2483, 0.7204], ["Hf", 0.3783, 0.3552, 0.587], ["Hf", 0.1811, 0.7825, 0.4815], ["N", 0.7271, 0.9287, 0.2512], ["N", 0.0925, 0.0776, 0.5411], ["Hf", 0.6033, 0.9906, 0.2866], ["O", 0.6817, 0.3375, 0.6351], ["O", 0.0287, 0.7961, 0.7682], ["Hf", 0.106, 0.338, 0.3466], ["N", 0.1293, 0.4133, 0.8528], ["Hf", 0.1912, 0.0118, 0.378], ["Hf", 0.7603, 0.9493, 0.6775], ["Hf", 0.3202, 0.479, 0.8124], ["O", 0.4489, 0.6337, 0.8613], ["O", 0.6357, 0.9365, 0.3746], ["O", 0.5764, 0.39, 0.3478], ["O", 0.0296, 0.8428, 0.4528], ["Hf", 0.224, 0.6946, 0.356], ["Hf", 0.4313, 0.8011, 0.7107], ["N", 0.9089, 0.0631, 0.4577], ["Hf", 0.5681, 0.2016, 0.516], ["N", 0.8037, 0.7715, 0.355], ["O", 0.2229, 0.1818, 0.4245], ["Hf", 0.4309, 0.8402, 0.5845], ["Hf", 0.7023, 0.3434, 0.3986], ["N", 0.6196, 0.1363, 0.4431], ["Hf", 0.7877, 0.3775, 0.7142], ["O", 0.5905, 0.193, 0.7213], ["Hf", 0.1069, 0.2198, 0.4823], ["Hf", 0.5249, 0.2204, 0.2842], ["N", 0.2915, 0.3525, 0.322], ["O", 0.5473, 0.6181, 0.3107], ["N", 0.9203, 0.1431, 0.3364], ["O", 0.9894, 0.4331, 0.7355], ["O", 0.0923, 0.0199, 0.311], ["O", 0.2813, 0.6631, 0.6265], ["Hf", 0.8058, 0.1207, 0.4076], ["Hf", 0.5082, 0.1435, 0.6438], ["O", 0.7361, 0.5119, 0.7436], ["O", 0.8482, 0.7491, 0.2481], ["Hf", 0.6002, 0.801, 0.8267], ["Hf", 0.6419, 0.5591, 0.4819], ["O", 0.9739, 0.8805, 0.8732], ["Hf", 0.8918, 0.951, 0.3033], ["N", 0.3915, 0.6122, 0.7437], ["Hf", 0.3372, 0.5829, 0.4772], ["O", 0.0995, 0.3911, 0.6308], ["O", 0.0574, 0.6131, 0.4248], ["Hf", 0.4011, 0.3457, 0.3921], ["Hf", 0.1753, 0.5027, 0.6983], ["Hf", 0.7067, 0.5703, 0.2896], ["O", 0.5904, 0.9673, 0.8566], ["N", 0.6296, 0.9282, 0.7478], ["O", 0.6636, 0.1883, 0.3306], ["O", 0.8082, 0.6994, 0.5406], ["O", 0.4788, 0.7146, 0.5346], ["O", 0.9274, 0.0913, 0.8126], ["N", 0.8175, 0.9348, 0.5871], ["O", 0.9888, 0.2917, 0.5292], ["O", 0.8819, 0.3351, 0.4192], ["Hf", 0.5749, 0.5566, 0.7277], ["Hf", 0.8994, 0.911, 0.5118], ["O", 0.1724, 0.1923, 0.6383], ["O", 0.4076, 0.8527, 0.3197], ["O", 0.1772, 0.5907, 0.512], ["N", 0.4074, 0.1884, 0.5738], ["O", 0.1975, 0.7093, 0.7121], ["O", 0.136, 0.5155, 0.317], ["Hf", 0.5983, 0.0695, 0.7889], ["N", 0.3498, 0.7562, 0.4279], ["O", 0.1675, 0.3995, 0.4253], ["O", 0.1906, 0.0703, 0.7712], ["N", 0.7087, 0.6591, 0.6579], ["O", 0.7834, 0.2583, 0.7917], ["Hf", 0.9854, 0.29, 0.7961], ["O", 0.8536, 0.1522, 0.6634], ["O", 0.3201, 0.1001, 0.6795], ["O", 0.2817, 0.3936, 0.5235], ["Hf", 0.9703, 0.4507, 0.4939], ["N", 0.1622, 0.3341, 0.7471], ["N", 0.3871, 0.1112, 0.35], ["O", 0.4258, 0.3841, 0.7784], ["O", 0.5265, 0.0763, 0.2373], ["Hf", 0.1121, 0.6957, 0.6187], ["O", 0.5416, 0.3332, 0.4548], ["O", 0.4008, 0.9326, 0.6575], ["O", 0.9046, 0.9193, 0.7164], ["O", 0.8357, 0.5262, 0.3349], ["N", 0.9167, 0.5659, 0.6575], ["Hf", 0.8939, 0.7166, 0.7011], ["O", 0.7922, 0.5362, 0.4417], ["N", 0.4809, 0.5453, 0.427], ["O", 0.5629, 0.0597, 0.572], ["Hf", 0.649, 0.7264, 0.5894], ["Hf", 0.2175, 0.9068, 0.7274], ["Hf", 0.9297, 0.6916, 0.3898], ["O", 0.7587, 0.3664, 0.5278], ["H", 0.6971, 0.8587, 0.2193], ["H", 0.8712, 0.759, 0.2087], ["H", 0.4498, 0.5391, 0.3079], ["H", 0.288, 0.3099, 0.2839], ["H", 0.7597, 0.9432, 0.9067], ["H", 0.1224, 0.4504, 0.8908], ["H", 0.9855, 0.8013, 0.8809], ["H", 0.8465, 0.8611, 0.8881]]}, "structure_after_r2scan": {"lattice_angstrom": [[11.0, 0.0, 0.0], [-5.5, 9.526, 0.0], [0.0, 0.0, 23.971]], "sites_fractional": [["Mo", 0.2259, 0.7445, 0.0592], ["S", 0.893, 0.4118, 0.9939], ["S", 0.8917, 0.4115, 0.1243], ["Mo", 0.3926, 0.0779, 0.0592], ["S", 0.0594, 0.7457, 0.9943], ["S", 0.0591, 0.7438, 0.1247], ["Mo", 0.2257, 0.2446, 0.0598], ["S", 0.8943, 0.9134, 0.9961], ["S", 0.893, 0.9117, 0.1253], ["Mo", 0.3921, 0.5776, 0.0594], ["S", 0.0585, 0.244, 0.9948], ["S", 0.0597, 0.2459, 0.1253], ["Mo", 0.559, 0.9115, 0.0595], ["S", 0.2259, 0.5778, 0.9941], ["S", 0.2259, 0.5783, 0.1246], ["Mo", 0.5587, 0.4112, 0.0588], ["S", 0.2253, 0.0778, 0.9944], ["S", 0.2273, 0.0786, 0.1251], ["Mo", 0.7257, 0.745, 0.0596], ["S", 0.3911, 0.4107, 0.994], ["S", 0.393, 0.4113, 0.1246], ["Mo", 0.8924, 0.079, 0.0606], ["S", 0.5585, 0.7444, 0.9946], ["S", 0.5584, 0.7443, 0.1246], ["Mo", 0.7256, 0.2448, 0.0588], ["S", 0.3927, 0.9112, 0.9939], ["S", 0.3918, 0.9107, 0.1243], ["Mo", 0.8924, 0.5783, 0.059], ["S", 0.5587, 0.2444, 0.9936], ["S", 0.5592, 0.245, 0.1237], ["Mo", 0.0601, 0.9118, 0.0601], ["S", 0.7259, 0.5793, 0.9938], ["S", 0.7251, 0.577, 0.124], ["Mo", 0.0591, 0.4116, 0.0596], ["S", 0.7265, 0.0775, 0.9942], ["S", 0.7246, 0.0793, 0.1248], ["N", 0.2319, 0.846, 0.5609], ["Hf", 0.9762, 0.9415, 0.7944], ["Hf", 0.6045, 0.7312, 0.388], ["O", 0.2932, 0.9614, 0.448], ["O", 0.3823, 0.9236, 0.7694], ["O", 0.9639, 0.5884, 0.5496], ["N", 0.0749, 0.8355, 0.6546], ["N", 0.5565, 0.4846, 0.5606], ["O", 0.739, 0.8375, 0.8866], ["O", 0.4085, 0.3978, 0.6694], ["Hf", 0.1858, 0.0052, 0.599], ["O", 0.6936, 0.7029, 0.7777], ["Hf", 0.9894, 0.1874, 0.6055], ["O", 0.6957, 0.7562, 0.4627], ["O", 0.589, 0.3946, 0.2424], ["Hf", 0.7683, 0.5086, 0.5933], ["Hf", 0.4436, 0.9699, 0.3995], ["O", 0.1139, 0.7911, 0.3516], ["N", 0.5519, 0.8001, 0.6437], ["Hf", 0.2641, 0.2325, 0.721], ["Hf", 0.3651, 0.3412, 0.5878], ["Hf", 0.167, 0.7687, 0.4825], ["N", 0.7132, 0.9223, 0.2516], ["N", 0.0809, 0.0643, 0.5412], ["Hf", 0.5902, 0.9837, 0.2881], ["O", 0.67, 0.3213, 0.6352], ["O", 0.0179, 0.7794, 0.7687], ["Hf", 0.0938, 0.3242, 0.3468], ["N", 0.1219, 0.4026, 0.855], ["Hf", 0.1773, 0.9987, 0.3792], ["Hf", 0.7533, 0.9406, 0.6776], ["Hf", 0.314, 0.4591, 0.8163], ["O", 0.4511, 0.6022, 0.8661], ["O", 0.6221, 0.926, 0.3755], ["O", 0.5645, 0.3798, 0.3481], ["O", 0.0161, 0.8291, 0.4532], ["Hf", 0.2111, 0.68, 0.3569], ["Hf", 0.4234, 0.7877, 0.7119], ["N", 0.8971, 0.0497, 0.4586], ["Hf", 0.5532, 0.1887, 0.5168], ["N", 0.7891, 0.759, 0.3554], ["O", 0.2083, 0.1696, 0.424], ["Hf", 0.4201, 0.8262, 0.5858], ["Hf", 0.688, 0.3284, 0.3989], ["N", 0.6064, 0.1249, 0.4429], ["Hf", 0.778, 0.358, 0.7143], ["O", 0.5848, 0.172, 0.7209], ["Hf", 0.0939, 0.2058, 0.483], ["Hf", 0.5088, 0.2116, 0.285], ["N", 0.2814, 0.3395, 0.322], ["O", 0.5309, 0.607, 0.3118], ["N", 0.9062, 0.1299, 0.3376], ["O", 0.9795, 0.4177, 0.7375], ["O", 0.0768, 0.0041, 0.3121], ["O", 0.2733, 0.6496, 0.6291], ["Hf", 0.7929, 0.1072, 0.4091], ["Hf", 0.4971, 0.1271, 0.6449], ["O", 0.7227, 0.4893, 0.7442], ["O", 0.8314, 0.7406, 0.2479], ["Hf", 0.5814, 0.7704, 0.8233], ["Hf", 0.6303, 0.5457, 0.4823], ["O", 0.967, 0.8563, 0.8716], ["Hf", 0.8773, 0.9375, 0.3036], ["N", 0.3948, 0.6074, 0.7525], ["Hf", 0.3247, 0.569, 0.479], ["O", 0.0896, 0.3809, 0.6331], ["O", 0.0443, 0.599, 0.4251], ["Hf", 0.3883, 0.3343, 0.3928], ["Hf", 0.1651, 0.4895, 0.7014], ["Hf", 0.6906, 0.56, 0.29], ["O", 0.5748, 0.9351, 0.8563], ["N", 0.6225, 0.9147, 0.748], ["O", 0.6525, 0.1829, 0.3296], ["O", 0.7938, 0.6844, 0.5407], ["O", 0.466, 0.699, 0.5362], ["O", 0.9223, 0.0794, 0.8156], ["N", 0.809, 0.9203, 0.5894], ["O", 0.9765, 0.2809, 0.5298], ["O", 0.8692, 0.3216, 0.4193], ["Hf", 0.5665, 0.5376, 0.7284], ["Hf", 0.8861, 0.8956, 0.5128], ["O", 0.1579, 0.1765, 0.6391], ["O", 0.3944, 0.8412, 0.3207], ["O", 0.1625, 0.5751, 0.5126], ["N", 0.394, 0.1738, 0.5752], ["O", 0.1908, 0.6939, 0.7158], ["O", 0.1247, 0.5017, 0.317], ["Hf", 0.5902, 0.0512, 0.7913], ["N", 0.3365, 0.7433, 0.4293], ["O", 0.1584, 0.3864, 0.4245], ["O", 0.1752, 0.0536, 0.771], ["N", 0.6973, 0.6326, 0.6568], ["O", 0.774, 0.2411, 0.7935], ["Hf", 0.9771, 0.2775, 0.7987], ["O", 0.8431, 0.1438, 0.664], ["O", 0.3099, 0.0863, 0.68], ["O", 0.2673, 0.3791, 0.5245], ["Hf", 0.9552, 0.438, 0.4941], ["N", 0.1543, 0.3224, 0.7495], ["N", 0.3747, 0.0989, 0.3516], ["O", 0.4156, 0.3639, 0.7778], ["O", 0.5106, 0.0667, 0.2384], ["Hf", 0.1007, 0.6767, 0.6193], ["O", 0.5269, 0.3204, 0.4547], ["O", 0.3883, 0.9163, 0.6584], ["O", 0.8957, 0.9058, 0.7152], ["O", 0.8237, 0.5188, 0.3332], ["N", 0.9068, 0.5484, 0.6588], ["Hf", 0.8837, 0.7001, 0.7026], ["O", 0.7803, 0.5224, 0.4412], ["N", 0.4688, 0.534, 0.4276], ["O", 0.55, 0.0451, 0.5718], ["Hf", 0.6364, 0.7095, 0.5914], ["Hf", 0.2082, 0.8927, 0.7288], ["Hf", 0.9168, 0.6781, 0.3895], ["O", 0.7438, 0.3532, 0.5271], ["H", 0.6811, 0.8525, 0.2195], ["H", 0.8587, 0.7487, 0.2092], ["H", 0.4344, 0.5251, 0.3106], ["H", 0.2855, 0.3187, 0.2808], ["H", 0.759, 0.9311, 0.8964], ["H", 0.1206, 0.4481, 0.8916], ["H", 0.9812, 0.7769, 0.872], ["H", 0.8323, 0.8343, 0.8869]]}, "definitions": "The barrier for holes is the channel's valence edge less the insulator's, and that for electrons is the insulator's conduction edge less the channel's. By our own rule, the glass's valence edge passes over one filled level for every 20 anions, which in oxides usually puts it 0.2 to 0.7 eV under the highest, and with nitrogen can put it further. Its conduction edge passes over up to as many empty levels that are spread over fewer than ten atoms.", "run_times": ["r²SCAN and HSE06 on the channel in our DFT code, 2 runs (3 to 12 atoms): 8 to 30 s each on 16 vCPUs (AMD EPYC, Intel Xeon).", "melt, quench and vibrations of the glass with PET-MAD, 6 runs (104 atoms): 945 to 2,884 s each on 4 vCPUs (AMD EPYC, Intel Xeon).", "r²SCAN relaxation of the glass in our DFT code, 6 runs (104 atoms): 218 to 362 s each on 16 vCPUs (AMD EPYC, Intel Xeon).", "levels of the glass in our DFT code, once with HSE06 and twice with dielectric-dependent PBE0, 6 runs (104 atoms): 527 to 971 s each on 16 vCPUs (AMD EPYC, Intel Xeon).", "melt and quench of the film with PET-MAD, 16 runs (124 atoms): 1,357 to 2,282 s each on 4 vCPUs (AMD EPYC).", "relaxation of the sheet on the film with PET-MAD and D3, 16 runs (160 atoms): 443 to 785 s each on 4 vCPUs (AMD EPYC).", "r²SCAN+rVV10 relaxation of the stack in our DFT code, 16 runs (160 atoms): 95 to 432 s each on 16 vCPUs (AMD EPYC, Intel Xeon)."]}